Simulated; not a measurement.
{"formula": "HfTi3P", "space_group": "Pnma", "property": "relaxed structure and formation energy", "method": {"name": "r²SCAN", "program": "dft", "known_error": "On compounds other than oxides and halides in our tests, it missed measured formation enthalpies by 0.06 eV per atom and volumes by 1.6% on average. Its competing phases and elements may have used any of our builds. Put on one zero, their energies agreed within 0.13 meV per atom in nine of ten, but about one magnetic run in fifty ended in another state."}, "notes": ["A learned potential took the relaxation's first steps, and DFT finished it. No distortion of lower symmetry was looked for, except any that an order of spins or orbitals brings, so the crystal may be unstable against one.", "The values with spin–orbit coupling rest on a further run, with no atom moved and the spins started along c. All the others leave it out.", "The hull is built from a list of measured and predicted phases of these elements, in the same method. Most of those were relaxed by a learned potential and then loosely by DFT, which in a few left the potential's cell as it was.", "In our tests the cohesive energies of 22 transition metals missed by 0.4 eV per atom on average, and a compound carries its elements' errors in proportion.", "The states at the Fermi level are averaged over about 0.1 eV.", "A label such as Ti1 counts that element's sites, in the structure's order.", "The formation energy is relative to hcp Hf, ω-Ti (lower in r²SCAN than its usual form) and black P (measured enthalpies usually start from red P or else from white P, which lies higher).", "Our list of phases has no other structure of this formula, so none was compared.", "r²SCAN can give a metal moments that are too large, or that the real one lacks, and can choose the wrong order."], "caution": "Some of these results are doubtful; see the notes after them.", "values": {"formation_energy_eV_per_atom": -0.683, "energy_above_hull_meV_per_atom": 70, "cohesive_energy_eV_per_atom": 5.44, "band_gap_eV": 0.0, "states_at_fermi_level_per_eV_per_atom": 0.78, "unenhanced_sommerfeld_coefficient_mJ_per_K2_per_mol_of_atoms": 1.84, "density_g_per_cm3": 6.89, "volume_Å3_per_atom": 17.01, "magnetic_order": "antiferromagnetic", "kind_of_order_is_decided_in_this_method": true, "net_moment_μB_per_formula_unit": 0.0, "formation_energy_with_spin_orbit_eV_per_atom": -0.684, "band_gap_with_spin_orbit_eV": 0.0, "states_at_fermi_level_with_spin_orbit_per_eV_per_atom": 0.78, "dimensions_of_bonding": 3, "is_polar": false, "nearest_neighbours_Å": {"Ti–P": 2.53, "Hf–P": 2.72}, "neighbours": {"Hf": "2 P at 2.72 Å (78° apart), 10 Ti at 3.05 to 3.62 Å and 4 Hf (2 at 3.37 and 2 at 3.43 Å)", "Ti1": "3 P (2 at 2.53 and 1 at 2.55 Å), 8 Ti at 2.77 to 3.43 Å and 3 Hf (2 at 3.05 and 1 at 3.46 Å)", "Ti2": "2 P at 2.55 Å, 8 Ti at 2.74 to 3.43 Å and 4 Hf (2 at 3.08, 1 at 3.57 and 1 at 3.62 Å)", "Ti3": "2 P at 2.54 and 2.60 Å, 8 Ti (6 at 2.74 to 2.85 and 2 at 3.43 Å) and 3 Hf (2 at 3.10 and 1 at 3.53 Å)", "P": "7 Ti at 2.53 to 2.60 Å and 2 Hf at 2.72 Å"}, "lowest_mixture_of_other_formulas": [{"formula": "HfTi2P", "space_group": "Cmcm", "share_of_atoms": 0.8, "formation_energy_eV_per_atom": -0.942, "structure_is_from": "OQMD"}, {"formula": "Ti", "share_of_atoms": 0.2}], "energy_above_that_mixture_meV_per_atom": 70}, "structure": {"cell": {"a": 8.522, "b": 3.43, "c": 11.638}, "sites": [["Hf", "4c", 0.1692, 0.25, 0.0116], ["Ti", "4c", 0.0643, 0.25, 0.4181], ["Ti", "4c", 0.3398, 0.25, 0.2918], ["Ti", "4c", 0.411, 0.25, 0.7252], ["P", "4c", 0.1431, 0.25, 0.6299]], "relaxed_in": "r²SCAN", "before_relaxation": {"source": "a calculated one from the Alexandria database", "space_group": "Pnma", "cell": {"a": 8.49, "b": 3.434, "c": 11.615}, "sites": [["Hf", "4c", 0.1678, 0.25, 0.0083], ["Ti", "4c", 0.0625, 0.25, 0.4167], ["Ti", "4c", 0.3307, 0.25, 0.2891], ["Ti", "4c", 0.4184, 0.25, 0.7213], ["P", "4c", 0.1475, 0.25, 0.6283]]}}, "notes_on_the_results": {"notes": ["Through its 3 P, Ti1 shares edges with 3 Ti, and corners with 12 Ti (Ti–P–Ti 67 to 137°). Through its 2 P, Ti2 shares an edge with 1 Ti, and corners with 10 Ti (Ti–P–Ti 64 to 137°). Through its 2 P, Ti3 shares corners with 12 Ti (Ti–P–Ti 64 to 137°). That count leaves out Hf.", "A non-collinear magnetic order, of which none was calculated, is likely to be lower."]}, "run_times": {"relaxation_and_ground_state": ["The learned potential PET-MAD, first guess at the structure, which DFT may not use (20 atoms): 15 s on 4 vCPUs (AMD EPYC).", "r²SCAN single point, 2 runs (20 atoms): 38 s (96 k-points, light settings) and 87 s (36 k-points, spin-polarised) on 4 vCPUs (Intel Xeon).", "r²SCAN single point, 59 runs (spin-polarised): from 23 s (20 atoms, 96 k-points, light settings) to 3.5 min (20 atoms, 288 k-points) on 16 vCPUs, summing to 56 min.", "r²SCAN relaxation, 4 runs (spin-polarised): from 2.2 min (20 atoms, 144 k-points, 6 steps) to 3.5 min (20 atoms, 144 k-points, 5 steps) on 16 vCPUs (Intel Xeon), summing to 11 min.", "r²SCAN single point, 5 runs (20 atoms, 96 k-points, spin-polarised, light settings): 84 s to 11 min each on 16 vCPUs (Intel Xeon), summing to 21 min.", "r²SCAN single point with band energies (40 atoms, 144 k-points, bands at 127 k-points, spin-polarised): 10 min on 16 vCPUs (Intel Xeon).", "r²SCAN single point with density of states (40 atoms, 36 k-points, 288-point k-mesh for the density of states, spin-polarised): 58 s on 16 vCPUs (AMD EPYC).", "r²SCAN+SOC single point with density of states (40 atoms, 36 k-points, 288-point k-mesh for the density of states): 9.1 min on 16 vCPUs (Intel Xeon).", "Together these used 29 vCPU-hours."]}}